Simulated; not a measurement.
{"formula": "Pd3Au3Te8", "space_group": "R-3m", "property": "Bader charges", "method": {"name": "r²SCAN+rVV10, with Bader's analysis of the density", "program": "our DFT code", "known_error": "In our tests on over 100 crystals, our DFT code's and VASP's mean charges of an element differed by 0.01 e in the median, and by about 0.3 e at most, in perchlorates, where our DFT code's match a calculation with all the electrons."}, "notes": ["Sites are numbered by element in the order of the structure's list, and are given only where an element's atoms differ by 0.05 e or more.", "A Bader charge is not an oxidation state: in a salt it's usually smaller, and in an alloy it also counts how the atoms share the space.", "Our own script averages the atoms' charges, and gives any maximum of the density on a bond between two like atoms of a non-metal or metalloid to those atoms.", "Electrons between the atoms, as in an electride, count as an atom's unless the density has a maximum there.", "The values leave out spin–orbit coupling."], "structure": {"cell": {"a": 8.063, "c": 19.85}, "sites": [["Pd", "9d", 0.5, 0, 0.5], ["Au", "3a", 0, 0, 0], ["Au", "6c", 0, 0, 0.3733], ["Te", "6c", 0, 0, 0.2375], ["Te", "18h", 0.1533, 0.8467, 0.0904]], "relaxed_in": "r²SCAN+rVV10", "starting_structure": "a calculated one from the Alexandria database"}, "values": {"mean_charges_e": {"Pd": -0.12, "Au": -0.3, "Te": 0.16}, "charges_of_unlike_sites_e": {"Au1": -0.25, "Au2": -0.33}, "mean_basin_volumes_Å3": {"Pd": 18.1, "Au": 26.9, "Te": 29.7}}, "ground_state": {"method": "r²SCAN+rVV10", "program": "our DFT code", "energy_above_hull_meV_per_atom": 85, "magnetic_order": "none"}, "run_times": {"this_property": ["Our DFT code, r²SCAN+rVV10 single point with Bader charges (14 atoms, 6×6×6 k-mesh): 26 s on 16 vCPUs (Intel Xeon)."]}}